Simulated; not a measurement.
{"material": "amorphous As₃₃Te₆₇", "family": "selector and phase-change alloys", "design": {"base": "Te", "second": "As", "second_percent": 33, "third": null, "third_percent": 0, "fourth": null, "fourth_percent": 0}, "nominal_atomic_percent": {"As": 33.0, "Te": 67.0}, "method": "One cell of this glass, which learned potentials quenched from the melt and DFT then relaxed. One cell's values scatter about the glass's. The melts were cooled under a load, which was chosen to bring six trial glasses near their measured densities. So fast a quench leaves more disorder than a real glass has, and the composition may really crystallise or unmix. VASP then calculated the cells in r²SCAN+rVV10 at one k-point, without spin. A cell counts as relaxed if no force is over 0.15 eV/Å. A learned potential proposes how the ions follow a strain or a field, and directions in which it slides are pinned. That can leave one cell's modulus a fifth too high. The moduli are Voigt's averages, an upper bound. Neighbours are counted within 0.4 Å of the sum of their covalent radii but not across four-membered rings, and their means are over the atoms. The mean bond length averages each kind of bond's median. The formation energy is from the elements' crystals and molecules, whose runs had their own cutoff and k-meshes, with no correction. The electrons' responses are plain r²SCAN's. The spectrum is of independent electrons on a finer mesh, with the empty bands raised by HSE06's shift. Tauc's line is fitted where α is 100,000 to 400,000 per cm. The index is at 1550 nm, from that spectrum alone. The index leaves out the defects' absorption, below the Tauc gap or under 0.25 eV in r²SCAN. A nearly gapless cell's index can be a fifth from the others'.", "check_against_measurements": {"summary": "Against measurements on chalcogenide films and glasses, this method's mean error, and its root-mean-square error in a change, were: density 3% low and 4% (32 cases, and 1 with no value); Young's modulus 14% low and 20% (32 cases); index 7% high and 11% (18 cases); dielectric constant κ 4% high and 24% (8 cases, and 2 with no value); Tauc gap 22% low and 29% (27 cases). Over amorphous materials of all sorts, they were 1% high and 2% for 50 bond lengths, and 1% high and 13% for 53 coordination numbers. Between like materials the Tauc gap did no better than predicting no change. There were too few cases to judge dielectric constant κ. No formation energy or thermal conductivity was compared.", "properties": {"density": {"bar": "met", "least_change_taken_as_resolved": "10%"}, "Young's modulus": {"bar": "missed, with an error in a change of 20%, against a bar of 13% and 44% for predicting no change", "least_change_taken_as_resolved": "22%"}, "refractive index": {"bar": "missed, with an error in a change of 11%, against a bar of 3.5% and 22% for predicting no change", "least_change_taken_as_resolved": "13%"}, "mean bond length": {"bar": "missed, with an error in a change of 2.7% among films, against a bar of 2% and 22% for predicting no change", "least_change_taken_as_resolved": "4%"}, "mean coordination number": {"bar": "missed, with an error in a change of 13% (15% among films), against a bar of 10% and 69% for predicting no change", "least_change_taken_as_resolved": "17%"}}, "failed": {"Tauc gap, between like materials": "an error in a change of 29%, against a bar of 9% and 24% for predicting no change"}}, "atoms_in_the_cell": {"As": 32, "Te": 65}, "density_g_per_cm3": 5.508, "youngs_modulus_gpa": 19.718, "mean_coordination": 2.392, "mean_bond_length_angstrom": 2.689, "formation_energy_ev_per_atom": 0.123, "refractive_index": 4.819, "tauc_gap_ev": 0.552, "bulk_modulus_gpa": 13.953, "shear_modulus_gpa": 7.797, "hse06_gap_between_levels_at_gamma_ev": 0.621, "failures": ["It gave no response to a field. The electrons didn't reach self-consistency."], "structure_from_the_learned_potential": {"cubic_cell_side_angstrom": 14.643, "positions_angstrom": {"As": [[13.678, 8.035, 6.014], [6.151, 2.455, 5.857], [6.773, 7.299, 9.499], [12.468, 12.823, 3.917], [5.035, 1.921, 14.004], [7.819, 5.328, 6.159], [8.044, 8.097, 4.02], [14.032, 12.232, 2.064], [0.298, 3.784, 9.07], [12.124, 14.22, 10.381], [12.998, 6.013, 9.778], [4.041, 10.905, 10.563], [2.671, 4.764, 13.493], [1.558, 3.759, 0.809], [9.069, 14.554, 12.448], [0.841, 1.704, 14.218], [0.507, 5.279, 12.369], [1.034, 6.692, 6.631], [11.549, 14.422, 6.681], [3.324, 12.192, 7.167], [11.322, 0.898, 12.362], [14.434, 4.551, 6.731], [2.558, 8.723, 3.764], [8.938, 7.542, 6.245], [6.589, 12.527, 13.03], [6.239, 11.569, 0.666], [13.348, 9.697, 7.872], [3.16, 2.551, 12.504], [12.364, 14.029, 14.014], [5.284, 11.902, 8.695], [3.559, 14.635, 6.989], [1.844, 0.057, 10.077]], "Te": [[3.617, 3.086, 5.377], [0.036, 14.033, 11.873], [14.136, 2.841, 12.226], [1.001, 10.822, 12.894], [0.083, 2.586, 3.796], [12.352, 8.522, 10.075], [10.418, 7.279, 3.116], [5.384, 11.078, 4.424], [2.615, 13.413, 0.65], [3.857, 8.831, 8.86], [0.882, 10.022, 5.398], [12.878, 10.402, 13.924], [9.332, 2.318, 7.541], [1.696, 6.283, 4.073], [13.813, 5.852, 14.604], [1.279, 7.471, 0.684], [10.946, 10.576, 7.042], [13.644, 9.627, 1.958], [11.999, 1.883, 8.243], [10.569, 8.014, 13.21], [1.697, 8.211, 12.444], [11.14, 0.936, 4.292], [5.781, 5.538, 7.835], [5.577, 13.76, 1.97], [8.261, 10.809, 4.171], [1.221, 8.415, 9.547], [0.641, 1.335, 8.071], [1.449, 12.319, 9.029], [6.348, 5.282, 3.985], [8.513, 3.798, 13.248], [3.83, 2.673, 1.637], [4.296, 13.636, 12.29], [7.993, 14.169, 3.464], [5.51, 14.303, 9.748], [7.411, 8.072, 0.685], [4.732, 7.799, 0.803], [12.544, 11.676, 11.053], [9.96, 10.974, 10.122], [4.49, 3.263, 10.339], [11.303, 3.222, 1.376], [7.467, 9.124, 7.768], [6.04, 4.234, 14.628], [13.58, 0.932, 1.313], [9.239, 5.195, 1.542], [11.013, 4.881, 11.061], [8.71, 5.326, 9.481], [10.363, 13.426, 0.986], [13.884, 13.283, 6.059], [7.823, 1.882, 11.223], [7.987, 7.193, 12.742], [10.624, 3.512, 5.206], [6.408, 10.294, 11.658], [7.222, 2.423, 3.46], [1.778, 12.354, 3.125], [9.004, 1.309, 0.208], [6.162, 14.513, 6.471], [2.775, 0.547, 4.53], [12.924, 4.618, 3.329], [9.916, 10.53, 14.39], [4.738, 8.534, 5.279], [11.441, 10.362, 4.252], [9.413, 13.649, 9.59], [3.825, 10.577, 0.316], [2.543, 5.119, 9.621], [12.111, 5.697, 7.317]]}}, "structure_relaxed_by_dft": {"cubic_cell_side_angstrom": 14.772, "positions_angstrom": {"As": [[13.938, 8.168, 6.088], [6.371, 2.335, 5.987], [6.796, 7.326, 9.611], [12.437, 12.997, 3.675], [5.179, 2.207, 14.153], [7.529, 5.567, 6.039], [8.025, 8.431, 4.09], [14.263, 12.347, 2.026], [0.189, 3.825, 9.148], [12.255, 14.159, 10.483], [12.856, 6.281, 9.882], [3.669, 11.195, 10.625], [2.695, 4.485, 13.63], [1.456, 3.414, 0.78], [9.089, 14.729, 12.439], [0.615, 1.418, 14.221], [0.633, 5.137, 12.483], [1.088, 6.735, 6.768], [11.476, 14.718, 6.58], [3.204, 12.357, 7.051], [11.467, 0.693, 12.494], [14.634, 4.543, 6.76], [2.805, 8.913, 4.006], [8.93, 7.622, 6.276], [7.043, 12.102, 12.907], [6.591, 11.701, 0.653], [13.631, 9.58, 8.179], [3.162, 2.236, 12.67], [12.411, 13.791, 14.063], [5.051, 11.869, 8.683], [3.648, 0.009, 7.097], [1.812, 14.593, 10.249]], "Te": [[3.907, 3.211, 5.87], [0.125, 13.711, 12.102], [14.268, 2.787, 12.237], [1.363, 10.463, 13.02], [0.183, 3.153, 3.512], [11.453, 8.42, 9.07], [10.363, 7.51, 3.054], [5.424, 11.365, 4.382], [2.95, 13.366, 0.816], [3.116, 8.975, 9.253], [0.814, 10.136, 5.382], [13.701, 9.91, 14.246], [9.411, 2.4, 7.566], [1.927, 6.441, 4.235], [14.127, 5.813, 0.04], [1.788, 7.077, 0.753], [10.928, 11.062, 7.179], [14.463, 9.755, 2.198], [12.053, 1.883, 8.313], [10.749, 8.197, 13.49], [2.7, 7.973, 13.085], [11.548, 1.398, 4.308], [5.622, 5.734, 7.887], [6.058, 14.04, 1.959], [8.377, 11.055, 4.203], [0.52, 8.163, 9.911], [0.641, 1.344, 8.39], [1.162, 12.537, 8.755], [6.291, 5.518, 3.707], [8.509, 3.843, 13.168], [3.754, 2.365, 1.627], [5.093, 13.788, 12.443], [8.604, 0.029, 3.131], [5.761, 14.224, 9.744], [7.141, 8.726, 0.753], [5.004, 7.34, 1.762], [12.649, 11.669, 11.247], [10.055, 10.991, 10.243], [4.24, 3.002, 10.378], [11.38, 3.48, 1.388], [7.641, 9.169, 7.973], [5.924, 4.734, 13.838], [13.358, 0.83, 1.078], [9.259, 5.39, 1.643], [10.858, 5.265, 11.235], [8.661, 5.365, 9.48], [10.196, 12.95, 0.496], [13.776, 13.588, 5.845], [8.217, 1.992, 11.013], [8.05, 7.708, 13.013], [10.125, 3.65, 5.183], [5.859, 10.043, 11.676], [7.028, 2.372, 3.393], [1.729, 12.976, 3.284], [8.96, 1.772, 0.286], [6.141, 14.478, 6.277], [2.682, 0.934, 4.814], [13.242, 5.158, 2.997], [10.454, 10.079, 0.792], [4.795, 8.993, 5.729], [11.457, 10.619, 4.413], [9.558, 13.802, 9.851], [4.088, 10.922, 0.334], [2.461, 5.03, 9.841], [12.271, 5.476, 7.435]]}}, "run_times": ["melt and quench on a learned NEP in LAMMPS, and an anneal on PET-MAD-S 1.6, 6 runs (97 to 103 atoms): 985 to 1,357 s each on 4 vCPUs (AMD EPYC).", "r²SCAN+rVV10 relaxation in VASP, 6 runs (97 to 103 atoms): 1,513 to 4,142 s each on 16 vCPUs (AMD EPYC, Intel Xeon).", "r²SCAN response to a field in VASP, with no result, 3 runs: 101 to 16,566 s each on 16 vCPUs (AMD EPYC, Intel Xeon).", "r²SCAN+rVV10 elastic constants in VASP, 6 runs (97 to 103 atoms): 964 to 2,455 s each on 16 vCPUs (AMD EPYC, Intel Xeon).", "HSE06 levels in VASP, 4 runs (97 to 103 atoms): 163 to 347 s each on 16 vCPUs (AMD EPYC, Intel Xeon).", "r²SCAN optical spectrum in VASP, 4 runs (97 to 103 atoms): 557 to 2,065 s each on 16 vCPUs (AMD EPYC).", "r²SCAN response to a field in VASP (97 atoms): 7,166 s on 16 vCPUs (Intel Xeon)."]}